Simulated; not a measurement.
{"formula": "Ir5Pt", "space_group": "P4/mmm", "property": "Mössbauer parameters", "of": {"nucleus": "193Ir"}, "method": {"name": "r²SCAN", "program": "dft", "known_error": "These runs use's own PAW data, which differ from the ground state's."}, "notes": ["Spin–orbit coupling is left out, which can move the gradients at and beside Ir and Pt. In our tests it moved some heavy elements' by next to nothing, and Bi's in Bi₂Se₃ by over half."], "caution": "Some of these results are doubtful; see the notes after them.", "values": {"sites": {"Ir1": {"isomer_shift_mm_per_s": -0.03, "quadrupole_splitting_mm_per_s": null}, "Ir2": {"isomer_shift_mm_per_s": -0.19, "quadrupole_splitting_mm_per_s": 0.22}, "Ir3": {"isomer_shift_mm_per_s": 0.09, "quadrupole_splitting_mm_per_s": -0.36, "Vzz_1e21_V_per_m2": -2.34, "asymmetry": 0, "Vzz_axis": "along c"}}, "mean_isomer_shift_mm_per_s": -0.05}, "structure": {"cell": {"a": 2.727, "c": 11.614}, "sites": [["Ir", "1a", 0, 0, 0], ["Ir", "2g", 0, 0, 0.3269], ["Ir", "2h", 0.5, 0.5, 0.1662], ["Pt", "1d", 0.5, 0.5, 0.5]], "relaxed_in": "r²SCAN", "starting_structure": "a calculated one from the Alexandria database"}, "ground_state": {"method": "r²SCAN", "program": "dft", "energy_above_hull_meV_per_atom": 30, "magnetic_order": "none"}, "notes_on_the_results": {"notes": ["The parameters are for atoms at rest. Velocities are for the γ ray of 73 keV. The splitting has the sign of eQVzz, for the ground level's tabulated quadrupole moment Q of +751 mb (Stone, IAEA, INDC(NDS)-0833, 2021). A site's number counts its element's sites in the structure's order.", "At Ir1 the calculation gives a quadrupole splitting of −0.05 mm/s, from Vzz = −0.31 along c and η = 0 (a coarser mesh of k-points changes it by 0.10 mm/s), with Vzz in 10²¹ V/m². The mesh changes the quadrupole splitting by more than its size, so it isn't given as a value.", "At Ir2, a coarser mesh of k-points changes the quadrupole splitting by 0.07 mm/s.", "So its gradient, in 10²¹ V/m², isn't given as a value: Vzz = +1.43 along c and η = 0.", "At Ir3, a coarser mesh of k-points changes the quadrupole splitting by 0.04 mm/s.", "By Löwdin's projections in the DFT code, Ir1's d orbitals hold 7.87 electrons, and dxy + dx²−y² − (dxz + dyz)/2 − dz² is 0.00, with z along the axis of Vzz; Ir2's d orbitals hold 7.89 electrons, and dxy + dx²−y² − (dxz + dyz)/2 − dz² is −0.01, with z along the axis of Vzz; Ir3's d orbitals hold 7.83 electrons, and dxy + dx²−y² − (dxz + dyz)/2 − dz² is −0.01, with z along the axis of Vzz. These counts move charge from anions to cations, so they compare only between sites with like neighbours, and to about 0.03 electron. A positive imbalance makes Vzz more positive, but uneven p orbitals, which aren't counted, often outweigh it.", "The isomer shift is against Ir metal, from the density at the nucleus by a straight line that is fitted to the measured shifts of 7 sites. So few sites make the known error itself unsure, and five of them are complex ions, which we calculated in salts of our own choice."]}, "run_times": {"this_property": ["r²SCAN single point with electric field gradients (6 atoms, 4,410 k-points): 87 s on 4 vCPUs (Intel Xeon).", "r²SCAN single point with electric field gradients on a coarser k-mesh as a check (6 atoms, 2,166 k-points): 39 s on 4 vCPUs (Intel Xeon).", "r²SCAN single point (6 atoms, 972 k-points): 19 s on 4 vCPUs (AMD EPYC).", "Together these used 9.7 vCPU-minutes."]}}